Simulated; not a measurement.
{"formula": "RuP3", "space_group": "P-1", "property": "lattice thermal conductivity", "of": {"temperature_K": 600}, "method": {"name": "the phonons' Boltzmann equation with three-phonon, four-phonon and isotope scattering, and wave-like tunnelling between branches, on forces from r²SCAN", "program": "The DFT code, phono3py 4.13 and FourPhonon 1.3, with our own scripts for the force constants", "known_error": "In our test of r²SCAN near 300 K on 44 crystals that are bonded in three dimensions, it lay typically 13% above single crystals' measured values and 50% above polycrystals', and one in ten was off by a factor of 2."}, "notes": ["The conductivity is a mean over directions, for the perfect lattice as it is at 0 K, whether or not that survives to this temperature.", "The force constants were fitted to the forces in 142 randomly displaced supercells, with Born charges found by perturbation theory with r²SCAN.", "The strongest bonds set the cubic forces' share, which says little of a loosely held atom.", "The carriers' medians are weighted by the heat that each mode carries, and that of the free path needn't be the product of the other two. These medians follow whichever modes still carry the heat, so more scattering can raise them.", "Branches are counted from the lowest at each wavevector.", "The phonons' mesh has 405 wavevectors, and a listed mode's share of the heat is that of all its equivalent wavevectors together. The modes nearest Γ also stand for the longer waves that the mesh misses, so their shares, and those of the lowest frequencies, depend on the mesh.", "Tunnelling between branches is in the conductivity, and is left out of the shares of the heat and of the medians.", "The grains' walls are taken to scatter every phonon. The values by axis within one grain have the bulk crystal's tunnelling.", "An element's sites are numbered in the order in which the structure lists them.", "Wavevectors q are in the reciprocal axes of the conventional cell.", "The remaining notes are on the crystal's structure and ground state.", "The gap in r²SCAN is typically 20 to 30% too narrow, by our tests."], "structure": {"cell": {"a": 5.895, "b": 5.953, "c": 8.118, "alpha": 68.66, "beta": 70.26, "gamma": 72.78}, "sites": [["Ru", "2i", 0.2232, 0.3664, 0.0437], ["Ru", "2i", 0.2726, 0.0699, 0.6278], ["P", "2i", 0.1604, 0.7815, 0.3424], ["P", "2i", 0.1774, 0.6619, 0.7658], ["P", "2i", 0.1825, 0.0519, 0.9409], ["P", "2i", 0.3068, 0.4713, 0.5521], ["P", "2i", 0.3297, 0.0814, 0.3195], ["P", "2i", 0.3476, 0.6832, 0.0855]], "relaxed_in": "r²SCAN", "starting_structure": "a calculated one from the Materials Project"}, "values": {"conductivity_W_per_m_K": 15, "conductivity_by_axis_W_per_m_K": {"a": 16, "b": 15, "c": 14}, "principal_conductivities_W_per_m_K": [14, 15, 16], "isotopically_pure_conductivity_W_per_m_K": 15, "conductivity_in_100_nm_grains_W_per_m_K": 8.7, "conductivity_by_axis_within_one_100_nm_grain_W_per_m_K": {"a": 9.4, "b": 8.9, "c": 8.2}, "frequency_below_which_heat_is_carried_in_100_nm_grains_cm-1": {"50%": 120, "90%": 228}, "percent_of_heat_by_the_lowest_three_branches_in_100_nm_grains": 69, "lattice_thermal_diffusivity_mm2_per_s": 5.8, "isochoric_heat_capacity_MJ_per_m3_K": 2.56, "heat_carriers": {"median_free_path_nm": 63, "median_speed_km_per_s": 4.3, "median_lifetime_ps": 13, "percent_of_heat_capacity_that_carries_half_the_heat": 1.2}, "frequency_below_which_heat_is_carried_cm-1": {"50%": 98, "90%": 189}, "percent_of_heat_by_frequency_cm-1": {"0 to 50": 15, "50 to 75": 17, "75 to 100": 17, "100 to 125": 18, "125 to 150": 12, "150 to 175": 7, "175 to 200": 3, "200 to 225": 2, "225 to 250": 2, "over 250": 4}, "percent_of_heat_by_branch": {"1": 37, "2": 22, "3": 20, "4": 4, "5": 3, "6": 2, "7 to 48": 11}, "modes_that_carry_the_most_heat": [{"branch": 1, "at": "q = (1/9, 0, 0)", "equivalent_wavevectors": 2, "frequency_cm-1": 28, "speed_km_per_s": 4.3, "lifetime_ps": 160, "percent_of_heat": 2.7}, {"branch": 1, "at": "q = (0, 1/9, 0)", "equivalent_wavevectors": 2, "frequency_cm-1": 30, "speed_km_per_s": 4.7, "lifetime_ps": 130, "percent_of_heat": 2.6}, {"branch": 2, "at": "q = (1/9, 0, 0)", "equivalent_wavevectors": 2, "frequency_cm-1": 31, "speed_km_per_s": 4.6, "lifetime_ps": 94, "percent_of_heat": 1.8}, {"branch": 3, "at": "q = (0, 1/9, 0)", "equivalent_wavevectors": 2, "frequency_cm-1": 57, "speed_km_per_s": 8.2, "lifetime_ps": 25, "percent_of_heat": 1.5}, {"branch": 3, "at": "q = (1/9, 0, 0)", "equivalent_wavevectors": 2, "frequency_cm-1": 56, "speed_km_per_s": 8.1, "lifetime_ps": 24, "percent_of_heat": 1.4}, {"branch": 1, "at": "q = (0, 0, 1/5)", "equivalent_wavevectors": 2, "frequency_cm-1": 41, "speed_km_per_s": 4.6, "lifetime_ps": 51, "percent_of_heat": 1.2}, {"branch": 1, "at": "q = (0, 1/9, 1/5)", "equivalent_wavevectors": 2, "frequency_cm-1": 44, "speed_km_per_s": 4.9, "lifetime_ps": 43, "percent_of_heat": 1.1}, {"branch": 1, "at": "q = (1/9, 1/9, 0)", "equivalent_wavevectors": 2, "frequency_cm-1": 40, "speed_km_per_s": 4.9, "lifetime_ps": 50, "percent_of_heat": 1.1}], "heat_capacity_weighted_anharmonic_linewidth_percent_of_frequency": 0.58, "cubic_forces_at_classical_thermal_displacements_percent_of_harmonic": 16, "four_phonon_percent_of_heat_carrying_phonons_scattering": 3, "tunnelling_percent_of_conductivity": 1}, "ground_state": {"method": "r²SCAN", "program": "dft", "energy_above_hull_meV_per_atom": 0, "magnetic_order": "none"}, "notes_on_the_results": {"notes": ["The direction of the lowest principal value lies 10° from c.", "The conductivity would be 3% higher without four-phonon scattering, and 1% higher in the relaxation-time approximation.", "Our own correction for the longest sound waves, which phono3py's mesh samples poorly, gives 12% of the conductivity.", "By the fitted force constants, the lowest optical mode at Γ is 156 cm⁻¹, with 64% of its kinetic energy on Ru (39% on Ru2 and 25% on Ru1) and 36% on P (10% on P2); and the lowest mode of the waves that double the cell, at q = (0, 0, 1/2), is 93 cm⁻¹, moving the atoms mostly along a, with 58% of its kinetic energy on Ru (51% on Ru1) and 42% on P (15% on P3 and 13% on P6).", "A separate calculation of its harmonic spectrum, by frozen waves, found no imaginary mode at its own wavevectors."]}, "run_times": {"this_property": ["Drawing of randomly displaced supercells: 2 s on 4 vCPUs (Intel Xeon).", "r²SCAN single point, 140 runs: from 8 s (48 atoms, 2×2×2 k-mesh) to 24 s (80 atoms, 12 k-points) on 16 vCPUs, summing to 33 min.", "r²SCAN single point, 6 runs (48 atoms, 6 k-points): 18 to 20 s each on 4 vCPUs (AMD EPYC), summing to 1.9 min.", "r²SCAN DFPT permittivity and Born charges with their ground state (16 atoms, 112 k-points, further k-points of its own for the field's response): 85 s on 16 vCPUs (AMD EPYC).", "phono3py and FourPhonon, phonon Boltzmann transport with three-phonon scattering and randomly sampled four-phonon processes, after a fit of force constants to given forces (16 atoms, 405 three-phonon q-points): 9.9 min on 16 vCPUs (AMD EPYC).", "Together these used 12 vCPU-hours."]}}